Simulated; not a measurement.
{"formula": "InP3O9", "space_group": "Cc", "property": "orbital make-up of the electronic states", "method": {"name": "r²SCAN, with Löwdin's projections of the states", "program": "our DFT code", "known_error": "In our tests on 61 crystals, our DFT code and VASP agreed within 0.05 eV on a centre and 1 point on a share nine times in ten, but another choice of orbitals often changes a share by 10 to 60% of itself, and typically moves a centre by 0.1 eV, or by 0.3 for an early metal's d and 0.7 for a metal's p."}, "notes": ["Our DFT code projects the states on free atoms' orbitals, made orthogonal by Löwdin's method, and our own script averages over energy, so counts and shares are approximate.", "A shell's centre is the mean energy of the middle 80% of its filled states, over all its element's atoms, and its marks are the means around their 10% and 90% points. Its count includes its share of the bonds, so a formally empty shell has one too.", "What a shell has below the lowest energy that is counted, as in the 2s bands of N, O and F, is left out, so its count can be short.", "Energies are from the valence-band top, and states are counted down to −12 eV, or −17 for In 5s. A shell may have gaps between its marks, so its centre is a mean and needn't be a level. Weight in a distant band can pull a mark far out, and the centre too.", "The shares of the highest filled and the lowest empty state are means over any states that are degenerate with them. Those within 0.3 eV can differ, since a flatter band nearby can outweigh that state.", "These states are calculated without spin–orbit coupling, which would split In 5p.", "The remaining notes are on the crystal's structure and ground state.", "The gap in r²SCAN is typically 20 to 30% too narrow, by our tests."], "caution": "Some of these results are doubtful; see the notes after them.", "structure": {"cell": {"a": 13.593, "b": 19.693, "c": 9.702, "beta": 127.11}, "sites": [["In", "4a", 0, 0.0778, 0], ["In", "4a", 0.0021, 0.4098, 0.0008], ["In", "4a", 0.4817, 0.257, 0.9643], ["P", "4a", 0.1365, 0.1942, 0.3074], ["P", "4a", 0.1373, 0.1367, 0.8175], ["P", "4a", 0.1469, 0.4724, 0.8344], ["P", "4a", 0.2246, 0.3595, 0.7051], ["P", "4a", 0.2523, 0.3091, 0.2565], ["P", "4a", 0.2648, 0.0254, 0.7778], ["P", "4a", 0.3433, 0.1378, 0.6526], ["P", "4a", 0.3475, 0.1992, 0.1485], ["P", "4a", 0.3547, 0.4695, 0.6695], ["O", "4a", 0.0282, 0.2155, 0.2989], ["O", "4a", 0.0413, 0.107, 0.8282], ["O", "4a", 0.0508, 0.4641, 0.8615], ["O", "4a", 0.0944, 0.167, 0.6495], ["O", "4a", 0.1088, 0.1622, 0.1481], ["O", "4a", 0.1313, 0.471, 0.2215], ["O", "4a", 0.132, 0.329, 0.0912], ["O", "4a", 0.1328, 0.3116, 0.5696], ["O", "4a", 0.147, 0.0044, 0.1285], ["O", "4a", 0.1567, 0.4023, 0.7638], ["O", "4a", 0.2159, 0.1919, 0.9655], ["O", "4a", 0.217, 0.143, 0.4634], ["O", "4a", 0.2303, 0.2555, 0.36], ["O", "4a", 0.2409, 0.0817, 0.8727], ["O", "4a", 0.2528, 0.4122, 0.6074], ["O", "4a", 0.2797, 0.4766, 0.0174], ["O", "4a", 0.3281, 0.065, 0.7071], ["O", "4a", 0.3307, 0.2695, 0.2106], ["O", "4a", 0.3344, 0.3625, 0.3815], ["O", "4a", 0.3417, 0.3329, 0.8631], ["O", "4a", 0.3471, 0.1905, 0.7659], ["O", "4a", 0.3599, 0.0193, 0.4206], ["O", "4a", 0.367, 0.1439, 0.2671], ["O", "4a", 0.3852, 0.4991, 0.8325], ["O", "4a", 0.4458, 0.2096, 0.1265], ["O", "4a", 0.4491, 0.1362, 0.6447], ["O", "4a", 0.4613, 0.4444, 0.6776]], "relaxed_in": "r²SCAN", "starting_structure": "a calculated one from the Materials Project"}, "values": {"filled_shells": {"In 5s": {"electrons_per_atom": 0.5, "centre_eV": -6.54, "lower_mark_eV": -7.9, "upper_mark_eV": -3.2}, "In 5p": {"electrons_per_atom": 0.7, "centre_eV": -4.71, "lower_mark_eV": -6.3, "upper_mark_eV": -1.8}, "P 3p": {"electrons_per_atom": 1.1, "centre_eV": -5.62, "lower_mark_eV": -10.0, "upper_mark_eV": -1.8}, "O 2p": {"electrons_per_atom": 5.0, "centre_eV": -2.72, "lower_mark_eV": -7.2, "upper_mark_eV": -0.4}}, "shares_within_0.3_eV_of_the_valence_band_top_percent": {"O 2p": 97, "P 3p": 1, "the rest": 2}, "shares_within_0.3_eV_of_the_conduction_band_bottom_percent": {"In 5s": 44, "O 2p": 9, "In 5p": 2, "P 3p": 2, "the rest": 43}, "shares_of_the_highest_filled_state_percent": {"O 2p": 97, "P 3p": 1, "the rest": 2}, "shares_of_the_lowest_empty_state_percent": {"In 5s": 45, "O 2p": 8, "P 3p": 1, "the rest": 46}}, "ground_state": {"method": "r²SCAN", "program": "our DFT code", "energy_above_hull_meV_per_atom": 0, "magnetic_order": "none"}, "notes_on_the_results": {"notes": ["The rest of the states lies in shells that aren't named, such as most elements' outer s, or in no orbital, as between the atoms. At the conduction-band bottom it is so large that the named shells are a poor description."]}, "run_times": {"this_property": ["Our DFT code, r²SCAN single point with density of states (78 atoms, 3×3×3 k-mesh, 7×7×7 k-mesh for the density of states): 26 min on 16 vCPUs (AMD EPYC)."]}}